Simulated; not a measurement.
{"formula": "Mg2Rh", "space_group": "I4/mmm", "property": "orbital make-up of the electronic states", "method": {"name": "r²SCAN, with Löwdin's projections of the states", "program": "our DFT code", "known_error": "In our tests on 61 crystals, our DFT code and VASP agreed within 0.05 eV on a centre and 1 point on a share nine times in ten, but another choice of orbitals often changes a share by 10 to 60% of itself, and typically moves a centre by 0.1 eV, or by 0.3 for an early metal's d and 0.7 for a metal's p."}, "notes": ["Our DFT code projects the states on free atoms' orbitals, made orthogonal by Löwdin's method, and our own script averages over energy, so counts and shares are approximate.", "A shell's centre is the mean energy of the middle 80% of its filled states, over all its element's atoms, and its marks are the means around their 10% and 90% points. Its count includes its share of the bonds, so a formally empty shell has one too.", "Energies are from the Fermi level, and states are counted down to −12 eV. A shell may have gaps between its marks, so its centre is a mean and needn't be a level. Weight in a distant band can pull a mark far out, and the centre too.", "Densities of states are of both spins, and are converged to about 5%, except beside narrow peaks and in dips. Those at the Fermi level are averaged over about 0.1 eV, so beside a steep edge they take in its tail."], "caution": "Some of these results are doubtful; see the notes after them.", "values": {"filled_shells": {"Rh 4d": {"electrons_per_atom": 9.0, "centre_eV": -2.05, "lower_mark_eV": -3.4, "upper_mark_eV": -1.0}}, "states_at_the_fermi_level_per_eV_per_atom": 0.3, "mean_states_per_eV_per_atom_in_ranges_from_the_fermi_level": {"−1.5 to 0 eV": 0.78, "−0.3 to 0 eV": 0.34, "0 to 0.3 eV": 0.28, "0 to 1.5 eV": 0.33}, "shares_at_the_fermi_level_percent": {"Rh 4d": 29, "the rest": 71}, "states_at_the_fermi_level_per_eV_per_atom_of_its_element": {"Rh 4d": 0.26}}, "structure": {"cell": {"a": 3.184, "c": 9.988}, "sites": [["Mg", "4e", 0, 0, 0.3563], ["Rh", "2a", 0, 0, 0]], "relaxed_in": "r²SCAN", "starting_structure": "a calculated one from the Materials Project"}, "ground_state": {"method": "r²SCAN", "program": "our DFT code", "energy_above_hull_meV_per_atom": 0, "magnetic_order": "none"}, "notes_on_the_results": {"notes": ["Within 1.5 eV of the Fermi level the density of states, per eV and atom and averaged over about 0.1 eV, is highest (1.65) at −1.20 eV. It stays above half of that from −2.98 to −0.98 eV. Within 1.5 eV of the Fermi level it is lowest (0.20) at +0.60 eV.", "The rest of the states lies in shells that aren't named, such as most elements' outer s, or in no orbital, as between the atoms. At the Fermi level it is so large that the named shells are a poor description. Most metals' empty p shells aren't projected on, so their neighbours' counts and shares take in part of that weight."]}, "run_times": {"this_property": ["Our DFT code, r²SCAN single point with density of states (3 atoms, 12×12×12 k-mesh, 22×22×22 k-mesh for the density of states): 17 s on 4 vCPUs (Intel Xeon)."]}}